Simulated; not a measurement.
{"material": "Fddd TiSi₂(111) on Fm-3m NbN(100)", "family": "joints between two conductors", "design": {"substrate": "NbN", "film": "TiSi2", "fit": 1}, "method": "One abrupt interface between two stoichiometric slabs in vacuum, at 0 K, with the film strained to the substrate. Indices are on the axes of each space group's standard setting. Each crystal was relaxed beforehand in r²SCAN+rVV10 in VASP. The learned potential PET-MAD ranked its faces and endings, and with D3 chose the arrangement, and but for magnetic metals and some other magnets set the film's thinning and inner displacements and each slab's far face, which DFT holds as they are. r²SCAN+rVV10 in our DFT code (PAW, 480 eV, dipole correction) relaxed up to 6 Å on each side of the interface, and the same atoms of each slab alone, for up to three pairs of endings. The values are those of the pair with the highest work of separation less the cost of its two cuts, which is the potential's less what the bare slabs gain in DFT.", "check_against_measurements": {"summary": "The works were compared with published values for 30 pairs. The 6 pairs of solid elements, whose values rest on estimated surface energies, were 0.27 J/m² off (root mean square), but the 24 of a metal on a carbide, nitride or boride, mostly measured as liquid drops and then raised by 28% (the median by which the solid metals' calculated surface energies exceed their liquids' measured surface tensions), were 1.3 J/m² too high on average, and their differences hardly beat predicting none (1.15 against 1.26 J/m²). The work functions of 41 faces, nearly all of elements, were 0.31 eV off, and 0.11 eV too low on average. Works between other compounds, and the distance, are unchecked. About a fifth of the library was added after this comparison: most of its magnets, ordered alloys and semimetals, every crystal of over 24 atoms, and those with Pr, Nd or a noble gas.", "properties": {"work of separation": {"bar": "missed, with an error in a change of 1.18 J/m², against a bar of 0.45 and 1.44 for predicting no change", "least_change_taken_as_resolved": "1.45 J/m²"}, "contact potential": {"bar": "missed, with an error in a change of 0.41 eV, against a bar of 0.30 and 0.82 for predicting no change", "least_change_taken_as_resolved": "0.45 eV"}}}, "warnings": ["Nothing tests how far the two crystals would react in time, or whether this interface could be grown. Other faces, endings or oxygen contents can give very different values."], "caution": "Some of these results are doubtful; see the notes after them.", "substrate": {"formula": "NbN", "space_group": "Fm-3m", "lattice_lengths_A": [4.404, 4.404, 4.404], "face": "(100)", "cells_in_the_ending": 1, "outer_planes_before_relaxing": "NbN, NbN at 2.2 Å", "on_the_relaxed_bare_face": "each element's outermost atom lies at a depth of 0.0 Å for N and 0.4 Å for Nb", "bare_work_function_eV": 3.16}, "film": {"formula": "TiSi2", "space_group": "Fddd", "lattice_lengths_A": [4.777, 8.226, 8.508], "face": "(111)", "cells_in_the_ending": 1, "outer_planes_before_relaxing": "Si, Si at 0.9 Å, Ti at 1.3 Å, Ti at 2.2 Å (the cut goes through a plane of Si₂, and leaves it partly filled, with Si)", "on_the_relaxed_bare_face": "each element's outermost atom lies at a depth of 0.0 Å for Si and 1.0 Å for Ti", "note": "The lattice lengths are the unstrained crystal's, and the bare levels the strained film's.", "bare_work_function_eV": 4.6}, "fit": "4 cells of TiSi₂(111) on 9 of NbN(100), with [1-21] along [011], in 87.3 Å² and 204 atoms; the film is strained by +1.8% and −4.7% in the plane and +0.5% along its normal", "values": {"work_of_separation_J_per_m2": 1.66, "shortest_distance_across_A": 1.85, "contact_potential_eV": 1.44}, "standard_errors": {}, "definitions": {"work_of_separation_J_per_m2": "The energy to part the interface into two relaxed slabs, with the film still strained.", "shortest_distance_across_A": "The shortest distance between an atom of the substrate and one of the film.", "contact_potential_eV": "The film's work function less the substrate's, on the bare faces that join."}, "search": ["the learned potential PET-MAD, with D3's dispersion, relaxed 32 placings, and has a work of separation of 1.89 J/m² for this one", "NbN ends, before relaxing and in one cell of its face, in NbN, NbN at 2.2 Å", "TiSi₂ ends, before relaxing and in one cell of its face, in Si, Si at 0.9 Å, Ti at 1.3 Å, Ti at 2.2 Å (the cut goes through a plane of Si₂, and leaves it partly filled, with Si)"], "other_endings": [], "bonding": "shortest distance across 1.85 Å (Si–N, the film's atom first); contacts within 1.17 times their covalent radii and 0.7 Å of both atoms' shortest: Si–N 3.4 per nm² at 1.85–1.93 Å, Ti–N 1.1 per nm² at 2.24 Å, Si–Nb 14.9 per nm² at 2.50–3.21 Å, Ti–Nb 3.4 per nm² at 2.82–2.95 Å", "structure": {"cell_A": [[-9.343, 0.0, 0.0], [-3.114, -9.343, 0.0], [0.0, 0.0, 40.32]], "symbols": "Nb N Nb N Nb N Nb N Nb N Nb N Nb N Nb N Nb N Nb N Nb N Nb N Nb N Nb N Nb N Nb N Nb N Nb N Nb N Nb N Nb N Nb N Nb N Nb N Nb N Nb N Nb N Nb N Nb N Nb N Nb N Nb N Nb N Nb N Nb N Nb N Nb N Nb N Nb N Nb N Nb N Nb N Nb N Nb N Nb N Nb N Nb N Nb N Nb N Nb N Nb N Nb N Nb N Nb N Si Si Ti Ti Si Si Si Si Ti Ti Si Si Si Si Ti Ti Si Si Si Si Ti Ti Si Si Si Si Ti Ti Si Si Si Si Ti Ti Si Si Si Si Ti Ti Si Si Si Si Ti Ti Si Si Si Si Ti Ti Si Si Si Si Ti Ti Si Si Si Si Ti Ti Si Si Si Si Ti Ti Si Si Si Si Ti Ti Si Si Si Si Ti Ti Si Si Si Si Ti Ti Si Si Si Si Ti Ti Si Si", "substrate_atoms": 108, "positions_from_the_learned_potential_A": [[-7.78, -4.67, 6.92], [-9.34, -6.23, 6.65], [-9.34, -6.23, 8.85], [-7.78, -4.67, 9.04], [-7.79, -4.67, 11.2], [-9.34, -6.23, 11.2], [-9.19, -6.2, 13.45], [-7.71, -4.52, 13.33], [-7.87, -4.77, 15.5], [-9.36, -6.31, 15.69], [-9.54, -6.21, 18.3], [-7.82, -4.68, 17.71], [-7.78, -1.56, 6.92], [-9.34, -3.11, 6.65], [-9.34, -3.11, 8.85], [-7.78, -1.56, 9.04], [-7.79, -1.56, 11.2], [-9.34, -3.11, 11.2], [-9.44, -3.2, 13.46], [-7.95, -1.58, 13.34], [-7.67, -1.57, 15.51], [-9.3, -3.07, 15.69], [-9.47, -3.06, 18.15], [-7.75, -1.64, 17.71], [-4.67, -4.67, 6.92], [-6.22, -6.23, 6.65], [-6.23, -6.23, 8.85], [-4.67, -4.67, 9.04], [-4.67, -4.67, 11.2], [-6.23, -6.23, 11.2], [-6.37, -6.24, 13.43], [-4.65, -4.68, 13.38], [-4.65, -4.55, 15.64], [-6.11, -6.19, 15.67], [-6.15, -6.18, 17.93], [-4.55, -4.76, 17.79], [-4.67, -1.56, 6.92], [-6.22, -3.11, 6.65], [-6.23, -3.11, 8.85], [-4.67, -1.56, 9.04], [-4.67, -1.56, 11.2], [-6.23, -3.11, 11.2], [-6.16, -2.94, 13.42], [-4.45, -1.56, 13.46], [-4.72, -1.64, 15.7], [-6.32, -3.21, 15.6], [-6.05, -3.19, 17.79], [-4.6, -1.51, 17.91], [-7.78, -7.79, 6.92], [-9.34, -9.34, 6.65], [-9.34, -9.34, 8.85], [-7.78, -7.78, 9.04], [-7.79, -7.79, 11.2], [-6.23, 0.0, 11.2], [-6.2, -0.21, 13.39], [-7.83, -7.93, 13.32], [-7.69, -7.7, 15.51], [-9.28, -9.28, 15.65], [-9.17, -9.16, 17.83], [-7.74, -7.66, 17.65], [-10.89, -4.67, 6.92], [-3.11, -6.23, 6.65], [-3.11, -6.23, 8.85], [-10.9, -4.67, 9.04], [-10.9, -4.67, 11.2], [-3.11, -6.23, 11.2], [-3.05, -6.38, 13.43], [-10.88, -4.86, 13.28], [-10.78, -4.69, 15.46], [-3.13, -6.17, 15.63], [-2.95, -6.26, 17.84], [-10.86, -4.64, 17.58], [-1.55, -1.56, 6.92], [-3.11, -3.11, 6.65], [-3.11, -3.11, 8.85], [-1.56, -1.56, 9.04], [-1.56, -1.56, 11.2], [-3.11, -3.11, 11.2], [-2.93, -3.16, 13.39], [-1.49, -1.5, 13.29], [-1.53, -1.46, 15.5], [-3.01, -3.08, 15.57], [-3.19, -3.16, 17.69], [-1.62, -1.5, 17.61], [-4.67, -7.79, 6.92], [-6.22, -9.34, 6.65], [-6.23, -9.34, 8.85], [-4.67, -7.78, 9.04], [-4.67, -7.79, 11.2], [-3.11, 0.0, 11.2], [-6.11, -9.27, 13.48], [-4.73, -7.66, 13.32], [-4.61, -7.88, 15.49], [-3.16, -0.02, 15.71], [-6.28, -9.24, 18.27], [-4.65, -7.87, 17.64], [-10.89, -7.79, 6.92], [-12.45, -9.34, 6.65], [-12.46, -9.34, 8.85], [-10.9, -7.78, 9.04], [-10.9, -7.79, 11.2], [-9.34, 0.0, 11.2], [-3.13, -9.21, 13.48], [-10.71, -7.84, 13.33], [-10.95, -7.77, 15.53], [-9.25, -0.06, 15.74], [-9.37, -0.15, 18.05], [-10.84, -7.83, 17.68], [-0.94, -0.28, 33.67], [-4.56, -5.96, 33.03], [-9.72, -5.76, 32.68], [-2.87, -7.66, 31.88], [-2.67, -5.11, 31.3], [-5.14, -6.97, 30.51], [-10.33, -6.83, 30.29], [-3.41, -8.62, 29.3], [-3.26, -6.11, 28.97], [-9.64, -5.67, 28.08], [-11.02, -7.81, 27.74], [-2.58, -5.0, 26.79], [-3.85, -7.18, 26.55], [-10.21, -6.7, 25.61], [-11.59, -8.84, 25.27], [-3.18, -6.07, 24.36], [-4.56, -8.2, 24.01], [-10.92, -7.69, 23.07], [-10.62, -5.21, 22.89], [-3.78, -7.05, 21.94], [-3.52, -4.47, 21.53], [-11.49, -8.62, 20.61], [-11.27, -6.13, 20.36], [-4.37, -7.63, 19.49], [-2.5, -4.95, 33.67], [-3.01, -1.29, 33.03], [-8.17, -1.09, 32.68], [-1.31, -2.98, 31.88], [-1.11, -0.44, 31.3], [-3.59, -2.29, 30.51], [-8.77, -2.15, 30.29], [-1.86, -3.95, 29.3], [-1.7, -1.44, 28.97], [-8.08, -1.0, 28.08], [-9.46, -3.14, 27.74], [-1.03, -0.32, 26.79], [-2.3, -2.51, 26.55], [-8.65, -2.03, 25.61], [-10.04, -4.17, 25.27], [-1.61, -1.37, 24.38], [-3.05, -3.56, 24.09], [-9.31, -3.01, 23.16], [-9.06, -0.52, 22.83], [-2.11, -2.46, 22.23], [-5.14, -9.29, 21.38], [-9.89, -4.07, 20.78], [-9.52, -1.55, 20.36], [-2.37, -2.41, 20.0], [-6.39, -2.62, 33.67], [-10.01, -8.3, 33.03], [-5.83, -8.1, 32.68], [-5.2, -0.65, 31.88], [-8.12, -7.45, 31.3], [-10.59, -9.3, 30.51], [-6.44, -9.16, 30.29], [-5.75, -1.62, 29.3], [-8.71, -8.45, 28.97], [-5.74, -8.01, 28.08], [-4.01, -0.81, 27.74], [-8.03, -7.33, 26.79], [-6.19, -0.18, 26.55], [-6.32, -9.03, 25.61], [-4.59, -1.83, 25.27], [-8.64, -8.41, 24.36], [-6.9, -1.2, 24.04], [-3.89, -0.68, 23.06], [-6.76, -7.6, 22.87], [-6.18, -0.08, 21.91], [-9.04, -6.83, 21.54], [-4.79, -1.71, 20.16], [-7.61, -8.59, 20.42], [-7.29, -1.25, 19.45], [-7.95, -7.29, 33.67], [-8.46, -3.63, 33.03], [-4.27, -3.42, 32.68], [-6.76, -5.32, 31.88], [-6.56, -2.78, 31.3], [-9.04, -4.63, 30.51], [-4.88, -4.49, 30.29], [-7.31, -6.29, 29.3], [-7.15, -3.77, 28.97], [-4.19, -3.34, 28.08], [-5.57, -5.48, 27.74], [-6.48, -2.66, 26.79], [-7.75, -4.85, 26.55], [-4.76, -4.36, 25.61], [-6.14, -6.5, 25.27], [-7.05, -3.72, 24.36], [-8.46, -5.89, 24.08], [-5.42, -5.35, 23.07], [-5.14, -2.84, 22.77], [-7.66, -4.78, 22.05], [-7.46, -2.28, 21.65], [-6.18, -6.51, 20.74], [-5.76, -3.99, 20.45], [-7.8, -4.79, 19.57]], "relaxed_positions_A": [[-7.78, -4.67, 6.92], [-9.34, -6.23, 6.65], [-9.34, -6.23, 8.85], [-7.78, -4.67, 9.04], [-7.79, -4.67, 11.2], [-9.34, -6.23, 11.2], [-9.15, -6.21, 13.39], [-7.76, -4.46, 13.36], [-7.8, -4.76, 15.52], [-9.37, -6.28, 15.68], [-9.55, -6.19, 18.2], [-7.84, -4.65, 17.72], [-7.78, -1.56, 6.92], [-9.34, -3.11, 6.65], [-9.34, -3.11, 8.85], [-7.78, -1.56, 9.04], [-7.79, -1.56, 11.2], [-9.34, -3.11, 11.2], [-9.52, -3.14, 13.41], [-7.97, -1.56, 13.34], [-7.74, -1.52, 15.48], [-9.3, -3.08, 15.64], [-9.5, -3.13, 18.19], [-7.8, -1.66, 17.76], [-4.67, -4.67, 6.92], [-6.22, -6.23, 6.65], [-6.23, -6.23, 8.85], [-4.67, -4.67, 9.04], [-4.67, -4.67, 11.2], [-6.23, -6.23, 11.2], [-6.41, -6.19, 13.41], [-4.67, -4.66, 13.34], [-4.72, -4.58, 15.61], [-6.11, -6.25, 15.59], [-6.23, -6.26, 17.81], [-4.62, -4.75, 17.78], [-4.67, -1.56, 6.92], [-6.22, -3.11, 6.65], [-6.23, -3.11, 8.85], [-4.67, -1.56, 9.04], [-4.67, -1.56, 11.2], [-6.23, -3.11, 11.2], [-6.2, -2.9, 13.35], [-4.51, -1.6, 13.5], [-4.65, -1.63, 15.78], [-6.31, -3.11, 15.56], [-6.06, -3.19, 17.78], [-4.61, -1.46, 17.97], [-7.78, -7.79, 6.92], [-9.34, -9.34, 6.65], [-9.34, -9.34, 8.85], [-7.78, -7.78, 9.04], [-7.79, -7.79, 11.2], [-6.23, 0.0, 11.2], [-6.22, -0.21, 13.4], [-7.83, -7.94, 13.33], [-7.74, -7.68, 15.5], [-9.29, -9.33, 15.66], [-9.24, -9.12, 17.85], [-7.79, -7.67, 17.65], [-10.89, -4.67, 6.92], [-3.11, -6.23, 6.65], [-3.11, -6.23, 8.85], [-10.9, -4.67, 9.04], [-10.9, -4.67, 11.2], [-3.11, -6.23, 11.2], [-3.13, -6.43, 13.37], [-10.91, -4.89, 13.29], [-10.75, -4.64, 15.43], [-3.11, -6.18, 15.55], [-3.05, -6.17, 17.74], [-10.87, -4.63, 17.55], [-1.55, -1.56, 6.92], [-3.11, -3.11, 6.65], [-3.11, -3.11, 8.85], [-1.56, -1.56, 9.04], [-1.56, -1.56, 11.2], [-3.11, -3.11, 11.2], [-2.91, -3.13, 13.36], [-1.46, -1.43, 13.34], [-1.62, -1.55, 15.53], [-3.08, -3.17, 15.51], [-3.2, -3.12, 17.68], [-1.62, -1.51, 17.64], [-4.67, -7.79, 6.92], [-6.22, -9.34, 6.65], [-6.23, -9.34, 8.85], [-4.67, -7.78, 9.04], [-4.67, -7.79, 11.2], [-3.11, 0.0, 11.2], [-6.22, -9.39, 13.39], [-4.83, -7.75, 13.35], [-4.54, -7.88, 15.52], [-3.14, 0.02, 15.66], [-6.3, -9.21, 18.36], [-4.65, -7.87, 17.66], [-10.89, -7.79, 6.92], [-12.45, -9.34, 6.65], [-12.46, -9.34, 8.85], [-10.9, -7.78, 9.04], [-10.9, -7.79, 11.2], [-9.34, 0.0, 11.2], [-3.11, -9.16, 13.49], [-10.71, -7.78, 13.32], [-10.97, -7.83, 15.48], [-9.32, -0.1, 15.75], [-9.41, -0.17, 18.09], [-10.9, -7.8, 17.62], [-0.94, -0.28, 33.77], [-4.56, -5.96, 33.13], [-9.72, -5.76, 32.78], [-2.87, -7.66, 31.98], [-2.66, -5.11, 31.4], [-5.14, -6.97, 30.61], [-10.33, -6.83, 30.39], [-3.41, -8.62, 29.4], [-3.25, -6.11, 29.07], [-9.63, -5.67, 28.18], [-11.01, -7.81, 27.83], [-2.58, -4.99, 26.89], [-3.85, -7.18, 26.65], [-10.21, -6.7, 25.71], [-11.59, -8.84, 25.36], [-3.19, -6.08, 24.44], [-4.56, -8.21, 24.07], [-10.91, -7.72, 23.16], [-10.65, -5.24, 22.95], [-3.79, -7.07, 21.97], [-3.53, -4.53, 21.58], [-11.49, -8.7, 20.71], [-11.31, -6.18, 20.33], [-4.3, -7.59, 19.53], [-2.5, -4.95, 33.77], [-3.0, -1.29, 33.13], [-8.16, -1.09, 32.78], [-1.31, -2.98, 31.98], [-1.11, -0.44, 31.4], [-3.58, -2.29, 30.61], [-8.77, -2.15, 30.39], [-1.85, -3.95, 29.4], [-1.7, -1.44, 29.07], [-8.08, -1.0, 28.18], [-9.46, -3.14, 27.83], [-1.02, -0.32, 26.89], [-2.29, -2.51, 26.65], [-8.65, -2.03, 25.71], [-10.03, -4.17, 25.36], [-1.62, -1.39, 24.46], [-3.03, -3.57, 24.17], [-9.33, -3.04, 23.21], [-9.09, -0.55, 22.91], [-2.19, -2.45, 22.27], [-5.14, -9.29, 21.4], [-9.9, -4.12, 20.8], [-9.54, -1.57, 20.43], [-2.37, -2.49, 20.01], [-6.39, -2.62, 33.77], [-10.01, -8.3, 33.13], [-5.83, -8.1, 32.78], [-5.2, -0.65, 31.98], [-8.11, -7.45, 31.4], [-10.59, -9.3, 30.61], [-6.43, -9.16, 30.39], [-5.75, -1.61, 29.4], [-8.7, -8.45, 29.07], [-5.74, -8.01, 28.18], [-4.01, -0.81, 27.83], [-8.03, -7.33, 26.89], [-6.19, -0.18, 26.65], [-6.32, -9.03, 25.71], [-4.58, -1.83, 25.36], [-8.64, -8.42, 24.42], [-6.88, -1.21, 24.12], [-3.9, -0.69, 23.16], [-6.77, -7.6, 22.92], [-6.17, -0.12, 21.94], [-9.07, -6.89, 21.58], [-4.77, -1.77, 20.19], [-7.62, -8.59, 20.45], [-7.29, -1.26, 19.49], [-7.95, -7.29, 33.77], [-8.45, -3.63, 33.13], [-4.27, -3.42, 32.78], [-6.76, -5.32, 31.98], [-6.56, -2.78, 31.4], [-9.03, -4.63, 30.61], [-4.88, -4.49, 30.39], [-7.3, -6.29, 29.4], [-7.15, -3.77, 29.07], [-4.18, -3.34, 28.18], [-5.56, -5.48, 27.83], [-6.47, -2.66, 26.89], [-7.74, -4.85, 26.65], [-4.76, -4.36, 25.71], [-6.14, -6.5, 25.36], [-7.05, -3.73, 24.43], [-8.45, -5.89, 24.15], [-5.42, -5.37, 23.15], [-5.16, -2.85, 22.84], [-7.67, -4.82, 22.09], [-7.48, -2.32, 21.7], [-6.17, -6.56, 20.75], [-5.78, -4.02, 20.48], [-7.82, -4.92, 19.61]], "largest_force_eV_per_A": 0.082}, "notes_on_the_results": {"warnings": ["The joined cell has rearranged, moving an atom of Si in TiSi₂ by 1.3 Å, and another search could end elsewhere."]}, "run_times": ["structure search with the learned potential PET-MAD and D3 (204 atoms): 657 s on 16 vCPUs (AMD EPYC).", "r²SCAN+rVV10 relaxation of a slab in our DFT code, 3 runs (96 to 204 atoms): 78 to 1,025 s each on 16 vCPUs (AMD EPYC, Intel Xeon).", "r²SCAN+rVV10 single point of a slab in our DFT code (204 atoms): 158 s on 60 vCPUs (AMD EPYC).", "r²SCAN+rVV10 single point of a slab in our DFT code, 2 runs (96 to 108 atoms): 48 to 92 s each on 16 vCPUs (AMD EPYC)."]}